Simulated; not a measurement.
{"formula": "LaSiP3", "space_group": "P2_1/c", "property": "point defect", "of": {"defect": "P vacancy", "site": ["P", "4e", 0.3213, 0.7099, 0.7429]}, "method": {"name": "DD-RSH-CAM supercell at one k-point, with the atoms held where r²SCAN left them after a search in PBEsol, and corrected for its size", "program": "VASP 6.6.1, with our DFT code for the band gap and the permittivities, and pydefect 0.10.1 for the correction"}, "notes": ["Charges from +3 to −1 were calculated, in a supercell of 80 atoms whose images lie 11.4 Å apart. There, at one mean-value k-point, away from Γ, VASP relaxed nine defect structures with PBEsol, and then, with r²SCAN, the best at each charge that the defect held. A relaxation stops, often at its first step in the second functional, once it is predicted to gain under 4 meV more in the first or 8 meV in the second, and that gain is counted. One that runs out of steps may have up to 50 meV left. The size correction (after Kumagai and Oba) uses a static permittivity of 17.0 to 19.3 by axis. Of three sites it is on the one that is lowest at a charge of +1, by 0.14 and 0.31 eV in PBEsol. Its other charges were started only there, and on another site its levels may differ.", "A shallow level's depth isn't the hybrid's own, since the model takes its mass and permittivity from the study in r²SCAN."], "caution": "Some of these results are doubtful; see the notes after them.", "structure": {"cell": {"a": 4.359, "b": 12.88, "c": 7.904, "beta": 93.62}, "sites": [["La", "4e", 0.1724, 0.1876, 0.0402], ["Si", "4e", 0.4724, 0.5542, 0.82], ["P", "4e", 0.1601, 0.058, 0.4555], ["P", "4e", 0.3213, 0.7099, 0.7429], ["P", "4e", 0.3321, 0.526, 0.3986]], "relaxed_in": "r²SCAN", "starting_structure": "a calculated one from the Open Quantum Materials Database"}, "values": {"host_band_gap_eV": 1.21, "stable_charges": [1, 0], "further_charges_may_be_stable": true, "transition_levels": [{"charges": "+1/0", "above_valence_band_eV": 1.19, "below_conduction_band_eV": 0.02, "kind": "shallow donor"}]}, "ground_state": {"method": "r²SCAN", "program": "our DFT code", "energy_above_hull_meV_per_atom": 5, "magnetic_order": "none"}, "notes_on_the_results": {"notes": ["VASP then ran DD-RSH-CAM on three of the defect's structures and on the perfect cell, with the atoms held. Those are the states that were stable in r²SCAN or might become so, and the hybrid hasn't tested any other charge. The valence-band top is the perfect cell's highest level, moved by r²SCAN's step from its k-point to the true top, and the gap of 1.2 eV is DD-RSH-CAM's by our DFT code. DD-RSH-CAM's share of exact exchange falls from 100% at short range to 9% at long range, which is the inverse of the crystal's electronic permittivity, and is half way between at 0.4 Å.", "As the Fermi level rises through the gap, the defect's charge seems to go from +1 to 0. (+1/0) is shallow: no deeper state of its electron was found, and a hydrogen-like model with a calculated band mass of 0.5 free-electron masses binds it by roughly 0.021 eV. No negative state was found to be stable in the gap.", "Counting from the valence-band top, the study from r²SCAN's energies, in HSE06's gap of 1.3 eV, has (+1/0) shallow, about 0.021 eV from the conduction-band bottom by a hydrogen-like model.", "At a charge of +1, its nearest Si (at first 2.19 Å away) moves about 0.3 Å inwards.", "In DD-RSH-CAM some of the charge is in a band at a charge of 0, so that state is left out.", "Much of the conduction-band bottom lies on La, whose 4f levels r²SCAN misplaces, so the defect's levels are less sure than usual.", "These further numbers aren't settled. A state at a charge of 0 isn't counted, since some of the charge is in a band. If it is counted, then by DD-RSH-CAM's own states, at +2, +1 and 0, (+1/0) lies 0.01 eV below the conduction-band bottom. The energy of so spread an electron depends on the cell. At its one k-point, the perfect crystal's lowest empty level lies 0.31 eV above the conduction-band bottom, and the electron gains up to 0.14 eV by exchange with itself.", "The study in r²SCAN has these doubts, which the hybrid hasn't tested. A separate search, for the crystal's doping limits, found this defect lower, with a formation energy at the valence-band top of 2.28 eV at a charge of −1, 3.98 eV at −2 and 5.30 eV at −3, though perhaps on another site. So a stable charge or a level may be missing or wrong here.", "The remaining notes are on the crystal's structure and ground state.", "The crystal lies 5 meV per atom above another structure of this formula, one from the Materials Project in space group Pna2_1.", "At its size, the gap in r²SCAN is typically 20 to 40% too narrow, by our tests, and can be under half the real one."], "on_the_method": {"known_error": "This sort of defect wasn't checked systematically, but donors' levels deeper than 0.1 eV were 0.4 eV from measured ones on average, and anion vacancies' 0.2 eV."}}, "run_times": {"this_property": ["Our DFT code, r²SCAN DFPT permittivity and Born charges with their ground state (20 atoms, 56 k-points, further k-points of its own for the field's response): 1.9 min on 16 vCPUs (AMD EPYC).", "Our DFT code, RPA@r²SCAN dielectric matrix at one q-point with its ground state (20 atoms, 2 k-points, 1,847 empty bands, 150 eV screening cutoff): 62 s on 16 vCPUs (AMD EPYC).", "Our DFT code, DD-RSH-CAM single point (20 atoms, 54 k-points): 2.7 min on 32 vCPUs (AMD EPYC).", "Our DFT code, DD-RSH-CAM's screened stand-in single point with band energies (20 atoms, 54 k-points, bands at 5 k-points): 5.0 min on 32 vCPUs (AMD EPYC).", "Our DFT code, r²SCAN single point (20 atoms, 24 k-points): 12 s on 4 vCPUs (AMD EPYC).", "Our DFT code, HSE06 single point with band energies (20 atoms, 54 k-points, bands at 5 k-points): 4.9 min on 32 vCPUs (AMD EPYC).", "Our DFT code, r²SCAN single point with band energies (20 atoms, 48 k-points, bands at 4 k-points): 16 s on 4 vCPUs (AMD EPYC).", "Our DFT code, r²SCAN DFPT Γ-point phonons, permittivity and Born charges with their ground state (20 atoms, 56 k-points, further k-points of its own for the field's response): 2.0 min on 16 vCPUs (AMD EPYC).", "pydefect, finite-size charge corrections, 14 runs: 2 to 4 s each on 4 vCPUs (AMD EPYC), summing to 38 s.", "Its runs, timed or not, include those on the perfect crystal, and the semilocal search for the defect's structures."]}}